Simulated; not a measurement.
{"formula": "RbK2SeF", "space_group": "P4/mmm", "property": "refractive index and optical absorption", "method": {"name": "r²SCAN+rVV10 by independent particles, moved to HSE06's gap, without excitons, local fields, phonons or spin–orbit coupling", "program": "dft", "known_error": "In our tests on 54 crystals with direct gaps over 1.2 eV, it missed the refractive index measured below the gap by 3% on average, while Abbe numbers were about a quarter too high, and absorption near the edge was often only half the measured."}, "notes": ["The onsets share the error of HSE06's gap. In our tests on 150 semiconductors to which it gave 1 to 4 eV, HSE06 missed the measured gap by 0.3 eV on average, and was up to about 1 eV too narrow in ionic ones.", "The remaining notes are on the crystal's structure and ground state.", "The gap in r²SCAN+rVV10 is typically 20 to 30% too narrow, by our tests."], "caution": "Some of these results are doubtful; see the notes after them.", "structure": {"cell": {"a": 5.105, "c": 5.257}, "sites": [["Rb", "1a", 0, 0, 0], ["K", "2e", 0, 0.5, 0.5], ["Se", "1c", 0.5, 0.5, 0], ["F", "1b", 0, 0, 0.5]], "relaxed_in": "r²SCAN+rVV10", "starting_structure": "a calculated one from the Alexandria database"}, "values": {"refractive_index_at_long_wavelengths": 1.82, "electronic_permittivity": 3.33, "refractive_index_at_589_nm": 1.9, "refractive_index_at_589_nm_by_polarisation": {"across c": 1.89, "along c": 1.92}, "birefringence_at_long_wavelengths": 0.024, "birefringence_at_589_nm": 0.034, "abbe_number": 14, "onset_of_direct_absorption_at_1_per_μm_eV": 3.18, "onset_above_band_gap_eV": 0.05, "onset_of_direct_absorption_at_10_per_μm_eV": 4.13, "direct_absorption_at_589_nm_per_μm": 0, "efficiency_of_an_ideal_solar_cell_0.5_μm_thick_by_direct_absorption_percent": 2.8}, "ground_state": {"method": "r²SCAN+rVV10", "program": "dft", "energy_above_hull_meV_per_atom": 15, "magnetic_order": "none"}, "notes_on_the_results": {"notes": ["Every transition is moved up by 0.40 eV, which makes the least direct gap 3.13 eV, as in HSE06. That is also its band gap.", "The transition across r²SCAN+rVV10's least direct gap, at Γ, is allowed: its Kane energy 2|p|²/m is 2.94 eV, as a mean over polarisations (4.4 across c and 0.00 along c). That is summed over the 2 transitions within about 0.03 eV of the lowest.", "Some polarisation reaches 1 per μm at 3.16 eV, and at 3.31 eV all of them do, a spread of 0.16 eV. By axis, it is first reached at 3.16 eV across c and 3.31 eV along c.", "Up to 10 eV, the mean ε₂, smoothed by 0.1 eV, has a peak of 5.7 at 6.1 eV.", "Sunlight (AM1.5G) offers 1.2 mA/cm² above the band gap of 3.13 eV, of which a film 500 nm thick on a mirror, with no reflection at its front, absorbs 1.1. With only the radiative loss of a perfect absorber with that gap, a film's efficiency would be 2.8%.", "Spin–orbit coupling, which is left out, narrows the least direct gap by 0.12 eV, and may move the onsets by as much."]}, "run_times": {"this_property": ["HSE06 single point with band energies (5 atoms, 5×5×5 k-mesh, bands at 5 k-points): 12 s on 16 vCPUs (Intel Xeon).", "r²SCAN+rVV10 single point with independent-particle optics (5 atoms, 128 k-points, 51 bands, k·p interpolation between the k-points): 33 s on 4 vCPUs (Intel Xeon).", "r²SCAN+rVV10 single point with independent-particle optics (5 atoms, 128 k-points, 1 k-point for the optics, 12 empty bands): 12 s on 4 vCPUs (Intel Xeon).", "Together these used 6.2 vCPU-minutes."]}}